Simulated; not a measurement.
{"formula": "Ca2MgZn3Si4", "space_group": "P-4m2", "property": "electric field gradients and quadrupole couplings", "method": {"name": "r²SCAN", "program": "dft", "known_error": "In our tests on 74 crystals, 83 quadrupole couplings of various elements lay typically 10% from the measured ones, and within 25% four times in five, though small ones can be far off."}, "notes": ["The gradients are for atoms at rest. Vzz is the tensor's principal value of largest size. A coupling is the size of eQVzz/h, for the isotope's tabulated quadrupole moment Q (Stone, IAEA, INDC(NDS)-0833, 2021). A site's number counts its element's sites in the structure's order."], "caution": "Some of these results are doubtful; see the notes after them.", "structure": {"cell": {"a": 4.188, "c": 10.66}, "sites": [["Ca", "2g", 0, 0.5, 0.2575], ["Mg", "1a", 0, 0, 0], ["Zn", "1b", 0.5, 0.5, 0], ["Zn", "2g", 0, 0.5, 0.6319], ["Si", "1c", 0.5, 0.5, 0.5], ["Si", "1d", 0, 0, 0.5], ["Si", "2g", 0, 0.5, 0.8552]], "relaxed_in": "r²SCAN", "starting_structure": "a calculated one from the Alexandria database"}, "values": {"sites": {"Ca": {"Vzz_1e21_V_per_m2": 1.17, "asymmetry": 0.43, "isotope": "43Ca", "quadrupole_coupling_size_MHz": 1.15, "highest_NQR_line_MHz": 0.242}, "Mg": {"Vzz_1e21_V_per_m2": -0.89, "asymmetry": 0.0, "isotope": "25Mg", "quadrupole_coupling_size_MHz": 4.3, "highest_NQR_line_MHz": 1.29}, "Zn1": {"Vzz_1e21_V_per_m2": -0.83, "asymmetry": 0.0, "Vzz_axis": "along c", "isotope": "67Zn", "quadrupole_coupling_size_MHz": 2.44, "highest_NQR_line_MHz": 0.732}, "Zn2": {"Vzz_1e21_V_per_m2": -3.05, "asymmetry": 0.09, "Vzz_axis": "along c (towards a neighbouring Si)", "isotope": "67Zn", "quadrupole_coupling_size_MHz": 8.99, "highest_NQR_line_MHz": 2.69}, "Si1": {"Vzz_1e21_V_per_m2": -4.49, "asymmetry": 0.0}, "Si2": {"Vzz_1e21_V_per_m2": -4.91, "asymmetry": 0.0}, "Si3": {"Vzz_1e21_V_per_m2": -2.4, "asymmetry": 0.51}}}, "ground_state": {"method": "r²SCAN", "program": "dft", "energy_above_hull_meV_per_atom": 64, "magnetic_order": "none"}, "notes_on_the_results": {"notes": ["At Ca, Mg, Si1, Si2 and Si3, a coarser mesh of k-points may change the gradient by up to a quarter, or by 0.04 × 10²¹ V/m² where it is small."]}, "run_times": {"this_property": ["r²SCAN single point with electric field gradients (10 atoms, 2,250 k-points): 19 s on 16 vCPUs (AMD EPYC).", "r²SCAN single point with electric field gradients (10 atoms, 968 k-points): 30 s on 4 vCPUs (Intel Xeon).", "Together these used 7.1 vCPU-minutes."]}}